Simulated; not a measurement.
{"formula": "CsV3Br12", "space_group": "R3c", "property": "magnetic ground state among collinear orders", "method": {"name": "r²SCAN+U+rVV10 (U = 1 eV on V)", "program": "dft", "known_error": "On oxides and halides with a U in our tests, it told rightly whether a magnet has a net moment or is an antiferromagnet in 158 of 184, missed measured ordered moments by 0.3 μB on average, and gave an order to 10 of 11 that really have none. Its competing phases and elements may have used any of our builds. Put on one zero, their energies agreed within 0.13 meV per atom in nine of ten, but about one magnetic run in fifty ended in another state."}, "notes": ["The moments are spins alone, and a site's is that within a sphere whose radius is about 0.4 of its atom's shortest bond.", "A label such as Br1 counts that element's sites, in the structure's order.", "The polarisation is averaged over about 0.1 eV."], "caution": "Some of these results are doubtful; see the notes after them.", "structure": {"cell": {"a": 11.995, "c": 34.106}, "sites": [["Cs", "6a", 0, 0, 0], ["V", "18b", 0.002, 0.3842, 0.2586], ["Br", "18b", -0.0013, 0.4966, 0.9253], ["Br", "18b", 0.0057, 0.4989, 0.2032], ["Br", "18b", 0.0263, 0.5078, 0.3137], ["Br", "18b", 0.0622, 0.531, 0.5922]], "relaxed_in": "r²SCAN+U+rVV10 (U = 1 eV on V)", "starting_structure": "a calculated one from the Alexandria database"}, "values": {"magnetic_order": "ferromagnetic", "kind_of_order_is_decided_in_this_method": false, "net_moment_μB_per_formula_unit": 4.0, "magnetisation_T": 0.066, "site_moments_μB": {"V": 1.32, "Br1": -0.04, "Br2": -0.04, "Br3": -0.04, "Br4": -0.04}, "spin_polarisation_at_fermi_level_percent": 100, "whole_band_gap_of_the_insulating_spin_eV": 3.65, "list_of_orders": [{"order": "parallel spins", "energy_meV_per_magnetic_atom": 0}, {"order": "spins opposed in none of the V–V pairs at 6.44 Å, 2/3 at 6.50 Å and 1/3 at 6.79 Å", "energy_meV_per_magnetic_atom": 4.7}, {"order": "spins opposed in none of the V–V pairs at 6.44 Å, none at 6.50 Å and half at 6.79 Å", "energy_meV_per_magnetic_atom": 5.0}, {"order": "spins opposed in 1/3 of the V–V pairs at 6.44 Å, 1/3 at 6.50 Å and 1/3 at 6.79 Å", "energy_meV_per_magnetic_atom": 5.8}]}, "ground_state": {"method": "r²SCAN+U+rVV10", "program": "dft", "energy_above_hull_meV_per_atom": 136}, "notes_on_the_results": {"notes": ["By their coarse meshes of k-points, the list's energies can be several meV off.", "The magnetic order is undecided, since the lowest states are too close to rank with confidence. The values are for one of them.", "This is the lowest state found from 19 collinear starts. The list's distances and energies, per V, are from rougher runs with fewer k-points, on the structure relaxed from parallel spins. The list leaves out further states, from +5.9 up.", "The electrons with a U may settle in several states, and this is the lowest that a search found in this cell.", "The ground state's Fermi level lies less than 0.1 eV above a gap of about 0.3 eV, with 2 electrons between them for every 32 atoms, and about 0.2 eV below a gap of about 1.2 eV, with 4 holes between them for every 32 atoms. It is a half-metal, with its gap in the minority spin.", "The crystal comes out as a metal with its U, which suits insulators: a U favours moments, and an order of charges or orbitals that would open a gap can be missed."]}}